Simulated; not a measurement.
{"series": "Permittivity and gap: Ruddlesden–Popper Sr₃Ti₂O₇ with n times 1 Sn for Ti, in the lowest arrangement found, stress-free", "what_changes": "the share", "about": "These values are gathered from the members' own records, and the series may have further members that aren't given here. A pair of members is compared in the methods that have both. The methods disagree on it if two put it in opposite orders, each by more than any stated margin, and it's otherwise too close to tell if one is within that margin. Signs are counted likewise. A percentage is null where the mean size is within the margin. Agreement between methods doesn't show that they're right.", "quantities": [{"quantity": "1000 over the mean static permittivity", "methods_and_checks": [{"for": ["n = 0"], "about": "DFT in VASP at 0 K, in small ordered cells, from structures that the learned potential PET-MAD proposed. Each functional has its own relaxations. A ferroelectric cell's permittivity is that of one frozen domain. So a dopant or strain that makes it more polar can lower it here, and yet raise it at room temperature, by bringing the Curie point nearer. No such permittivity has a check against measurements. Of the checks against measurements that bear on such cells, r²SCAN+rVV10 passed 2 and missed 2, as the members' records say."}, {"for": ["n = 2 in 2 formula units, Sr₆Ti₂Sn₂O₁₄"], "about": "DFT in VASP at 0 K, in small ordered cells, from structures that the learned potential PET-MAD proposed. Each functional has its own relaxations. A ferroelectric cell's permittivity is that of one frozen domain. So a dopant or strain that makes it more polar can lower it here, and yet raise it at room temperature, by bringing the Curie point nearer. No such permittivity has a check against measurements. Of the checks against measurements that bear on such cells, r²SCAN+rVV10 passed 2 and missed 3, as the members' records say. It missed the check of changes with doping and alloying. A doped cell is one arrangement in one shape of cell, either of which can decide the sign of a change."}], "members": [{"member": "n = 0", "r²SCAN+rVV10": 9.9, "PBEsol": 7.2, "LDA": 11.2}, {"member": "n = 2 in 2 formula units, Sr₆Ti₂Sn₂O₁₄", "r²SCAN+rVV10": 41.1, "PBEsol": 36.1, "LDA": 39.6}], "agreement": {"margin": 0.5, "all methods": {"on_each_member's_sign": {"agree": 2, "disagree": 0}, "on_each_pair's_order": {"agree": 1, "disagree": 0}}, "PBEsol against r²SCAN+rVV10": {"on_each_member's_sign": {"agree": 2, "disagree": 0}, "on_each_pair's_order": {"agree": 1, "disagree": 0}, "mean_difference": -3.85, "mean_absolute_difference_as_percent_of_the_mean_size": 15.1, "mean_absolute_difference_in_changes_between_members_as_percent_of_their_mean_size": 7.4}, "LDA against r²SCAN+rVV10": {"on_each_member's_sign": {"agree": 2, "disagree": 0}, "on_each_pair's_order": {"agree": 1, "disagree": 0}, "mean_difference": -0.1, "mean_absolute_difference_as_percent_of_the_mean_size": 5.5, "mean_absolute_difference_in_changes_between_members_as_percent_of_their_mean_size": 9.0}}}, {"quantity": "the permittivity between fields of ±1 MV/cm along the most polarisable axis", "methods_and_checks": [{"for": ["n = 0"], "about": "DFT in VASP at 0 K, in small ordered cells, from structures that the learned potential PET-MAD proposed. Each functional has its own relaxations. Of the checks against measurements that bear on such cells, r²SCAN+rVV10 passed none and missed 1, as the members' records say."}, {"for": ["n = 2 in 2 formula units, Sr₆Ti₂Sn₂O₁₄"], "about": "DFT in VASP at 0 K, in small ordered cells, from structures that the learned potential PET-MAD proposed. Each functional has its own relaxations. Of the checks against measurements that bear on such cells, r²SCAN+rVV10 passed none and missed 1, as the members' records say. A doped cell is one arrangement in one shape of cell, either of which can decide the sign of a change."}], "members": [{"member": "n = 0", "r²SCAN+rVV10": 113.0, "PBEsol": 136.0, "LDA": 106.0}, {"member": "n = 2 in 2 formula units, Sr₆Ti₂Sn₂O₁₄", "r²SCAN+rVV10": 27.6, "PBEsol": 32.3, "LDA": 29.0}], "agreement": {"margin": 3.2, "all methods": {"on_each_member's_sign": {"agree": 2, "disagree": 0}, "on_each_pair's_order": {"agree": 1, "disagree": 0}}, "PBEsol against r²SCAN+rVV10": {"on_each_member's_sign": {"agree": 2, "disagree": 0}, "on_each_pair's_order": {"agree": 1, "disagree": 0}, "mean_difference": 13.8, "mean_absolute_difference_as_percent_of_the_mean_size": 19.7, "mean_absolute_difference_in_changes_between_members_as_percent_of_their_mean_size": 21.4}, "LDA against r²SCAN+rVV10": {"on_each_member's_sign": {"agree": 2, "disagree": 0}, "on_each_pair's_order": {"agree": 1, "disagree": 0}, "mean_difference": -2.8, "mean_absolute_difference_as_percent_of_the_mean_size": 6.0, "mean_absolute_difference_in_changes_between_members_as_percent_of_their_mean_size": 9.8}}}, {"quantity": "the gap, in eV", "methods_and_checks": [{"for": ["n = 0"], "about": "DFT in VASP at 0 K, in small ordered cells, from structures that the learned potential PET-MAD proposed. Each functional has its own relaxations, but for the hybrids and any G₀W₀, which are on the r²SCAN+rVV10 structures. Of the checks against measurements that bear on such cells, HSE06 passed 1 and missed none, as the members' records say."}, {"for": ["n = 2 in 2 formula units, Sr₆Ti₂Sn₂O₁₄"], "about": "DFT in VASP at 0 K, in small ordered cells, from structures that the learned potential PET-MAD proposed. Each functional has its own relaxations, but for the hybrids and any G₀W₀, which are on the r²SCAN+rVV10 structures. Of the checks against measurements that bear on such cells, HSE06 passed 1 and missed none, as the members' records say. A doped cell is one arrangement in one shape of cell, either of which can decide the sign of a change."}], "members": [{"member": "n = 0", "r²SCAN+rVV10": 2.35, "PBEsol": 1.92, "LDA": 1.91, "HSE06": 3.47, "dielectric-dependent hybrid": 3.61}, {"member": "n = 2 in 2 formula units, Sr₆Ti₂Sn₂O₁₄", "r²SCAN+rVV10": 3.72, "PBEsol": 3.35, "LDA": 3.41, "HSE06": 5.04, "dielectric-dependent hybrid": 5.47}], "agreement": {"margin": 0.02, "all methods": {"on_each_member's_sign": {"agree": 2, "disagree": 0}, "on_each_pair's_order": {"agree": 1, "disagree": 0}}, "PBEsol against r²SCAN+rVV10": {"on_each_member's_sign": {"agree": 2, "disagree": 0}, "on_each_pair's_order": {"agree": 1, "disagree": 0}, "mean_difference": -0.4, "mean_absolute_difference_as_percent_of_the_mean_size": 13.2, "mean_absolute_difference_in_changes_between_members_as_percent_of_their_mean_size": 4.4}, "LDA against r²SCAN+rVV10": {"on_each_member's_sign": {"agree": 2, "disagree": 0}, "on_each_pair's_order": {"agree": 1, "disagree": 0}, "mean_difference": -0.375, "mean_absolute_difference_as_percent_of_the_mean_size": 12.4, "mean_absolute_difference_in_changes_between_members_as_percent_of_their_mean_size": 9.5}, "HSE06 against r²SCAN+rVV10": {"on_each_member's_sign": {"agree": 2, "disagree": 0}, "on_each_pair's_order": {"agree": 1, "disagree": 0}, "mean_difference": 1.22, "mean_absolute_difference_as_percent_of_the_mean_size": 40.2, "mean_absolute_difference_in_changes_between_members_as_percent_of_their_mean_size": 14.6}, "dielectric-dependent hybrid against r²SCAN+rVV10": {"on_each_member's_sign": {"agree": 2, "disagree": 0}, "on_each_pair's_order": {"agree": 1, "disagree": 0}, "mean_difference": 1.5, "mean_absolute_difference_as_percent_of_the_mean_size": 49.6, "mean_absolute_difference_in_changes_between_members_as_percent_of_their_mean_size": 35.8}}}]}